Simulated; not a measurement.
{"formula": "Cu3WO6", "space_group": "Pa-3", "property": "magnetic ground state among collinear orders", "method": {"name": "r²SCAN", "program": "dft", "known_error": "On insulators without a U in our tests, it told rightly whether a magnet has a net moment or is an antiferromagnet in 124 of 135, missed measured ordered moments by 0.4 μB on average, and gave an order to 9 of 22 that really have none. Its competing phases and elements may have used one too. Put on one zero, their energies agreed within 0.13 meV per atom in nine of ten, but about one magnetic run in fifty ended in another state."}, "notes": ["The moments are spins alone, and a site's is that within a sphere whose radius is about 0.4 of its atom's shortest bond.", "A label such as O2 counts that element's sites, in the structure's order.", "The values with spin–orbit coupling rest on a further run, with no atom moved and the spins started along c. All the others leave it out."], "caution": "Some of these results are doubtful; see the notes after them.", "structure": {"cell": {"a": 9.777}, "sites": [["Cu", "24d", 0.0969, 0.2481, 0.8602], ["W", "8c", 0.384, 0.384, 0.384], ["O", "24d", 0.0385, 0.1951, 0.5552], ["O", "24d", 0.09, 0.7193, 0.6965]], "relaxed_in": "r²SCAN", "starting_structure": "a measured one from the Crystallography Open Database"}, "values": {"magnetic_order": "antiferromagnetic", "kind_of_order_is_decided_in_this_method": true, "net_moment_μB_per_formula_unit": 0.0, "site_moments_μB": {"Cu": [0.61, -0.61], "O2": [0.11, -0.11]}, "with_spin_orbit": {"sizes_of_spin_moments_μB": {"Cu": 0.61}}, "without_it_on_the_same_k_points": {"sizes_of_spin_moments_μB": {"Cu": 0.61}}, "list_of_orders": [{"order": "the ground state's order (spins opposed in all of the Cu–Cu pairs at 2.98 Å)", "energy_meV_per_magnetic_atom": -18.3}, {"order": "spins opposed in half of the Cu–Cu pairs at 2.98 Å", "energy_meV_per_magnetic_atom": -17.2}, {"order": "spins opposed in 1/3 of the Cu–Cu pairs at 2.98 Å", "energy_meV_per_magnetic_atom": -17.1}, {"order": "spins opposed in 5/6 of the Cu–Cu pairs at 2.98 Å", "energy_meV_per_magnetic_atom": -15.6}, {"order": "parallel spins", "energy_meV_per_magnetic_atom": 0}]}, "ground_state": {"method": "r²SCAN", "program": "dft", "energy_above_hull_meV_per_atom": 32}, "notes_on_the_results": {"notes": ["By their coarse meshes of k-points, the list's energies can be several meV off.", "Spins are opposed in all of the Cu–Cu pairs at 2.98 Å and in none at 3.17 Å.", "This is the lowest state found from 79 collinear starts. The list's distances and energies, per Cu, are from rougher runs with fewer k-points, on the structure relaxed from parallel spins. With the two compared states relaxed and with the full k-points, this state lies 23 meV per Cu below parallel spins. The list leaves out further states, from −14.0 up.", "Without a U, the gap in r²SCAN of a compound with moments on an open d shell can be several times too narrow."]}}